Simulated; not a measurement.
{"what": "The least recoil energy that knocks Zr off a surface, as in sputtering and in the ion step of plasma atomic layer etching", "surface": "bare monoclinic ZrO₂(-111), then modified (O replaced by 2 Br: 1 in the cell, or 0.8 per nm²)", "kick": "It's given to the Zr atom, along the outward normal.", "series": "Other records change the material, its ending, the modifier, its coverage, the kicked atoms or the angle.", "method": "Born–Oppenheimer molecular dynamics in plane-wave PAW DFT, with r²SCAN in VASP, a cutoff of 400 eV and no dipole correction. It has Γ alone, Gaussian smearing of 0.08 eV, whose free energy it follows, and the PAW files Br, O and Zr_sv.", "search": "The kicked atoms are given one common velocity, and the rest start still, at 0 K. Velocity Verlet moves them on VASP's forces, with no thermostat and a time step that keeps each move under about 0.1 Å. As bonds stretch, the electrons are solved again from spin-polarised starts, and a lower state is taken. A trial near the threshold then goes back to about where that state became the lower. The energy that it still gains is added to the outward motion of the kicked atoms and their ligands. A trial ends once the leading atom has turned back, or has come clear, with whatever it carries, by 2.5 Å more than the covalent radii's sum and at least 4 Å, or by 0.8 Å less once it's over the whole slab and pulled by under 0.2 eV/Å. One that does neither in 1.6 ps or 700 steps, or that nears the slab's next image, counts as not leaving. One that is clear counts as leaving if it has energy to spare. That is its kinetic energy along the normal, less the binding that remains and the numerical drift of the total energy, of which a hot molecule, or one with atoms that weren't kicked, is charged only its rise's share. The binding comes from the slab and the fragment calculated apart, each neutral and as it stands. Kicks are tried until one that takes it off and one that doesn't lie within 6%. That assumes that a stronger kick never does less, which can fail where the atom runs into others or can take them with it.", "limits": "This is one site and one direction, and counts only the first flight. What leaves is taken to be neutral, and the electrons stay in their lowest state that was found. Their total spin is free to change, which a real flight may be too quick for, and would then cost more. There are no vibrations, which would spread the threshold, and no spin–orbit coupling, which would lower it for a heavy open-shell atom. It isn't the ion energy at which sputtering begins, since an ion passes on only part of its energy, and that has to be turned outwards.", "check_against_measurements": "Three thresholds in r²SCAN were checked against electron-beam damage. A threshold's largest part is the energy to free an atom, which was checked by 24 elements' cohesive energies, without zero-point or spin–orbit terms. In r²SCAN those are a mean of 0.36 eV (6%) off, and the differences between elements 0.51 eV (25%), of which 94% have the right sign. The three thresholds meet the marks that were set beforehand, and those differences miss theirs, of 20%. Neither check has a surface of this sort, so it's unchecked.", "slab": "Zr₃₆Br₂O₇₁, over 133 Å². The slab was cut from the bulk crystal, with 3 trilayers, of which the lowest is held. Its back is bare and relaxed. The modified layer is the lowest, in r²SCAN+rVV10 in our DFT code, of those that learned potentials proposed after 6,016 trial structures. A plasma leaves a layer that is less ordered, and often thicker. Its lattice is r²SCAN+rVV10's, from our DFT code. Its free atoms were relaxed in r²SCAN in VASP, to a largest force of 0.03 eV/Å.", "threshold_in_r²SCAN": {"no_threshold": "The search was stopped unfinished, for want of computing time. A kick of 20.34 eV took the Zr off, as ZrBr₂O. One of 17.71 eV didn't."}, "doubts": ["Some of these results are doubtful; see the notes after them."], "the_kicked_atoms": {"about": "In r²SCAN, before the kick. Bonds are judged by distance, up to 1.25 times the covalent radii's sum, but none is counted between a compound's cations, and only one for an H on a non-metal. Bader's charges scatter by about 0.1 e between like atoms.", "kicked_mass_Da": 91.2, "depth_of_the_Zr_under_the_highest_atom_Å": 1.96, "bonds_to_the_rest_Å": {"Zr–O": [2.05, 2.1, 2.14, 2.17, 2.22], "Zr–Br": [2.73, 3.14]}, "in_the_way": "Going straight, a kicked Zr would pass 2.07 Å from Br 107. They're 2.74 Å apart at rest, and their covalent radii sum to 2.95. That atom is carried off too.", "Bader_charges_e": {"the_kicked_Zr": 2.6, "mean_of_the_atoms_that_hold_it": {"Br": -0.67, "O": -1.31}}, "the_slab's_gap_on_these_k_points_eV": 3.72}, "frozen_removal_energy": {"about": "The energy to take the kicked atoms far away with every atom frozen, theirs and the slab's, as single points on the r²SCAN structure. The slab and the free atoms are each neutral, and each the lowest that a few starting spins led to. The other methods start from r²SCAN's electronic states, and only rVV10 has long-range dispersion. Nothing relaxes, so it's more than a desorption energy.", "eV": {"r²SCAN": 23.1, "r²SCAN+rVV10": 23.43, "PBEsol": 23.39, "RPBE": 21.1, "HSE06": 23.64}, "the_methods": "agree that it costs energy", "spread_eV": 2.53, "spread_%_of_r²SCAN's": 11.0, "moments_in_r²SCAN_μB": {"free Zr": 4, "the slab that is left": 4.0}, "note": "That is r²SCAN's lowest state of the free atom, but the real one's has 2 unpaired electrons, by ASE's table."}, "trials_in_r²SCAN": [{"kick_eV": 17.71, "outcome": "the Zr turned back", "after_fs": 458, "steps_calculated": 183, "highest_rise_Å": 3.71, "drift_of_the_total_energy_%_of_the_kick": 5.1}, {"kick_eV": 20.34, "outcome": "ZrBr₂O leaves", "after_fs": 196, "steps_calculated": 87, "highest_rise_Å": 4.02, "kinetic_energy_along_the_normal_eV": 2.41, "binding_that_remains_eV": 0.21, "spare_eV": 1.96, "drift_of_the_total_energy_%_of_the_kick": 2.4}, {"kick_eV": 22.86, "outcome": "ZrBr₂O leaves", "after_fs": 180, "steps_calculated": 93, "highest_rise_Å": 4.61, "kinetic_energy_along_the_normal_eV": 3.44, "binding_that_remains_eV": 0.22, "spare_eV": 3.11, "gained_by_changes_of_spin_state_eV": 0.04, "drift_of_the_total_energy_%_of_the_kick": 0.9}, {"kick_eV": 29.51, "outcome": "ZrBrO leaves", "after_fs": 183, "steps_calculated": 129, "highest_rise_Å": 6.06, "kinetic_energy_along_the_normal_eV": 4.87, "binding_that_remains_eV": 0.37, "spare_eV": 4.43, "gained_by_changes_of_spin_state_eV": 0.01, "drift_of_the_total_energy_%_of_the_kick": 0.5}, {"kick_eV": 32.64, "outcome": "ZrBrO leaves", "after_fs": 162, "steps_calculated": 116, "highest_rise_Å": 6.07, "kinetic_energy_along_the_normal_eV": 5.39, "binding_that_remains_eV": 0.34, "spare_eV": 5.03, "gained_by_changes_of_spin_state_eV": 0.02, "drift_of_the_total_energy_%_of_the_kick": 0.1}], "the_slowest_flight_that_left": {"about": "In r²SCAN, after the kick of 20.34 eV. The rise, the kinetic energy and the pull are along the normal, for the centre of mass of the kicked atoms with any ligands that hung on them, less any that have broken away. Their moment is that within the PAW spheres, which hold only part of it.", "columns": ["fs", "rise_Å", "kinetic_energy_eV", "the_cell's_potential_energy_eV", "pull_back_eV_per_Å", "moment_μB"], "rows": [[8.26, 0.53, 18.55, 1.75, 6.12, 0.0], [17.3, 1.07, 14.34, 5.26, 8.97, 0.0], [25.89, 1.51, 10.54, 7.35, 7.97, 0.0], [37.97, 2.02, 6.86, 9.17, 6.69, 0.0], [53.1, 2.51, 3.5, 11.65, 6.97, 0.0], [77.4, 3.04, 2.16, 12.62, 0.66, 0.0], [113.43, 3.52, 0.64, 13.27, -1.54, 0.0], [190.51, 4.0, 0.04, 12.44, -1.63, 0.0]], "hardest_pull_eV_per_Å": 8.98, "at_a_rise_of_Å": 1.16, "as_ZrBr₂O_comes_clear": {"angle_from_the_normal_deg": 14, "kinetic_energy_of_its_sideways_motion_eV": 0.15, "kinetic_energy_of_its_rotation_and_vibration_eV": 2.56, "kinetic_energy_of_the_slab_eV": 2.36, "largest_move_of_an_atom_of_the_slab_Å": 1.06}}, "tests_of_the_method": {"The frozen removal energy in r²SCAN on a shifted 2×2 mesh": {"eV": 23.12, "difference_eV": 0.02, "difference_%": 0.1}}, "structure": {"about": "In Å, with atoms counted from 0.", "cell": [[11.97, 0.0, 0.0], [-4.981, 11.115, 0.0], [0.0, 0.0, 23.9]], "symbols": ["O", "O", "O", "O", "O", "O", "O", "O", "O", "Zr", "Zr", "Zr", "O", "O", "O", "Zr", "Zr", "Zr", "Zr", "Zr", "Zr", "O", "O", "O", "Zr", "Zr", "Zr", "O", "O", "O", "O", "O", "O", "O", "O", "O", "O", "O", "O", "O", "O", "O", "O", "O", "O", "Zr", "Zr", "Zr", "O", "O", "O", "Zr", "Zr", "Zr", "Zr", "Zr", "Zr", "O", "O", "O", "Zr", "Zr", "Zr", "O", "O", "O", "O", "O", "O", "O", "O", "O", "O", "O", "O", "O", "O", "O", "O", "O", "O", "Zr", "Zr", "Zr", "O", "O", "O", "Zr", "Zr", "Zr", "Zr", "Zr", "Zr", "O", "O", "O", "Zr", "Zr", "Zr", "O", "O", "O", "O", "O", "O", "O", "O", "Br", "Br"], "positions": [[-3.298, 10.642, 2.0], [2.352, 6.937, 2.0], [8.003, 3.232, 2.0], [5.032, 4.147, 2.446], [10.682, 0.442, 2.446], [-0.619, 7.852, 2.446], [4.436, 0.532, 2.537], [5.106, 7.942, 2.537], [-1.214, 4.237, 2.537], [-1.773, 9.757, 2.899], [3.877, 6.052, 2.899], [9.528, 2.347, 2.899], [2.582, 4.364, 2.926], [8.232, 0.659, 2.926], [-3.069, 8.069, 2.926], [3.832, 2.599, 3.155], [4.501, 10.009, 3.155], [-1.819, 6.304, 3.155], [0.657, 3.833, 3.431], [6.307, 0.128, 3.431], [6.976, 7.538, 3.431], [1.8, 2.027, 3.142], [2.47, 9.437, 3.142], [8.12, 5.732, 3.142], [0.589, 0.353, 3.428], [1.258, 7.762, 3.428], [6.909, 4.058, 3.428], [5.876, 2.143, 3.948], [6.546, 9.553, 3.948], [0.226, 5.848, 3.948], [0.108, 9.667, 4.149], [5.758, 5.962, 4.149], [-0.562, 2.257, 4.149], [-2.708, 10.508, 4.498], [2.943, 6.803, 4.498], [8.593, 3.098, 4.498], [3.774, 2.941, 5.146], [4.446, 10.383, 5.136], [-1.875, 6.68, 5.147], [1.047, 3.928, 5.514], [6.689, 0.213, 5.525], [7.369, 7.624, 5.521], [0.235, 0.304, 5.744], [0.917, 7.729, 5.745], [6.57, 4.015, 5.742], [5.545, 2.075, 6.056], [6.224, 9.479, 6.064], [-0.116, 5.786, 6.049], [4.262, 0.468, 6.278], [4.924, 7.875, 6.177], [-1.403, 4.18, 6.18], [0.378, 9.723, 6.346], [6.049, 6.002, 6.297], [-0.264, 2.301, 6.306], [-2.708, 11.007, 6.53], [2.976, 7.293, 6.484], [8.624, 3.62, 6.526], [-1.552, 9.142, 6.614], [4.088, 5.43, 6.593], [9.758, 1.726, 6.651], [2.793, 3.829, 6.767], [8.464, 0.144, 6.749], [-2.86, 7.555, 6.794], [1.785, 1.89, 7.071], [2.443, 9.295, 7.091], [8.108, 5.604, 7.088], [1.652, 5.698, 7.303], [7.303, 1.984, 7.307], [-3.992, 9.398, 7.311], [4.59, 2.982, 7.668], [5.164, 10.279, 7.657], [-1.081, 6.651, 7.677], [0.459, 10.178, 8.472], [6.073, 6.505, 8.331], [-0.213, 2.913, 8.308], [-2.358, 11.066, 8.691], [3.287, 7.366, 8.63], [8.903, 3.647, 8.67], [2.471, 3.774, 8.863], [8.116, 0.037, 8.871], [-3.206, 7.48, 8.901], [1.404, 1.85, 9.416], [2.238, 9.157, 9.246], [7.783, 5.552, 9.4], [0.141, 0.22, 9.286], [0.968, 7.607, 9.696], [6.568, 3.862, 9.721], [2.052, 5.771, 9.39], [7.678, 2.054, 9.395], [-3.595, 9.5, 9.508], [4.538, 3.338, 9.646], [5.196, 10.741, 9.632], [-1.1, 7.016, 9.657], [5.752, 1.49, 9.879], [6.445, 8.995, 9.947], [0.159, 5.252, 9.95], [-0.681, 11.034, 9.947], [5.175, 7.266, 9.947], [-1.192, 3.581, 9.916], [-1.542, 8.99, 10.084], [3.922, 5.4, 10.28], [9.556, 1.662, 10.266], [3.34, 1.834, 10.309], [3.994, 9.133, 10.345], [-2.318, 5.457, 10.368], [6.689, 6.381, 10.838], [0.291, 2.634, 10.83], [1.165, 10.105, 11.738], [-3.114, 10.74, 11.905]], "held_atoms": [0, 1, 2, 3, 4, 5, 6, 7, 8, 9, 10, 11, 12, 13, 14, 15, 16, 17, 18, 19, 20, 21, 22, 23, 24, 25, 26, 27, 28, 29, 30, 31, 32, 33, 34, 35], "kicked_atoms": [96], "direction_of_the_kick": [0, 0, 1], "moves_of_over_0.2_Å_by_the_end_of_the_trial_at_20.34_eV": {"O 48": [0.08, -0.08, 0.33], "Zr 60": [0.05, -0.11, 0.16], "O 64": [0.2, -0.1, 0.08], "O 66": [0.09, -0.28, 0.17], "O 70": [0.09, 0.11, 0.17], "O 71": [0.17, -0.11, 0.14], "O 72": [-0.13, -0.47, -0.02], "O 73": [0.08, 0.34, -0.06], "O 74": [-0.21, -0.32, 0.11], "O 75": [-0.43, -0.06, -0.04], "O 77": [0.18, -0.1, 0.1], "O 78": [0.21, -0.19, 0.28], "O 79": [-0.08, -0.04, 0.23], "Zr 81": [-0.25, -0.13, -0.05], "Zr 82": [-0.1, -0.24, 0.03], "Zr 83": [0.16, 0.14, -0.14], "O 84": [0.07, -0.16, 0.89], "O 85": [0.07, -0.13, 0.45], "O 86": [0.21, 0.13, -1.03], "Zr 90": [0.44, 0.47, -0.13], "Zr 91": [-0.09, -0.07, 0.24], "O 93": [0.18, 0.83, 0.47], "O 94": [-0.02, -0.15, 0.22], "Zr 96": [-0.62, 0.31, 4.02], "O 99": [-0.2, -0.06, 0.45], "O 100": [-0.03, 0.15, 0.22], "O 101": [0.01, 0.0, 0.24], "O 102": [-0.12, -0.01, 4.61], "O 103": [-0.06, -0.09, 0.2], "O 105": [-0.06, -0.25, -0.14], "O 106": [0.18, 0.11, 0.0], "Br 107": [-0.12, 0.21, 2.23], "Br 108": [-0.72, 0.22, 2.74]}}, "notes_on_the_results": {"doubts": ["At 29.45 eV: The electrons didn't converge after 136 fs of a trajectory."]}, "run_times": ["r²SCAN relaxation in VASP (109 atoms): 383 s on 32 vCPUs (AMD EPYC).", "single point in VASP (r²SCAN), 8 runs (105 to 109 atoms): 519 to 2,330 s each on 32 vCPUs (AMD EPYC, Intel Xeon).", "single points of a free atom or molecule in VASP, in several spin states (r²SCAN), 5 runs (1 to 4 atoms): 204 to 1,186 s each on 16 vCPUs (AMD EPYC, Intel Xeon).", "a leg of a r²SCAN trajectory in VASP, 36 runs (109 atoms): 614 to 6,770 s each on 32 vCPUs (AMD EPYC, Intel Xeon).", "a leg of a trajectory in VASP, with no result: 2,582 s on 32 vCPUs (AMD EPYC).", "single points in VASP (r²SCAN, r²SCAN+rVV10, PBEsol, RPBE), 2 runs (108 to 109 atoms): 265 to 538 s each on 32 vCPUs (AMD EPYC).", "single points of a free atom or molecule in VASP, in several spin states (r²SCAN, r²SCAN+rVV10, PBEsol, RPBE) (1 atoms): 1,006 s on 16 vCPUs (AMD EPYC).", "r²SCAN single point in VASP, with Bader's charges by critic2 (109 atoms): 155 s on 32 vCPUs (AMD EPYC).", "single points in VASP (r²SCAN, HSE06), 2 runs (108 to 109 atoms): 1,391 to 2,583 s each on 32 vCPUs (AMD EPYC).", "single points of a free atom or molecule in VASP, in several spin states (r²SCAN, HSE06) (1 atoms): 779 s on 16 vCPUs (Intel Xeon)."]}